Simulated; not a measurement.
{"formula": "C9H10NO12Pr", "space_group": "P-1", "property": "band gap", "method": {"name": "HSE06, without phonons or spin–orbit coupling", "program": "our DFT code", "known_error": "In our tests on crystals other than halides to which it gave 4 to 6 eV, HSE06 missed 14 measured band gaps by 0.4 eV on average, nearly always too narrow, and 28 edges of absorption by as much, either way."}, "notes": ["Real 4f levels can lie within the gap, and absorb light below it.", "Coordinates of k are in the reciprocal axes of the conventional cell.", "The remaining notes are on the crystal's structure and ground state.", "Pr is calculated as trivalent, with its 4f electrons held in the core, so their moment and levels are left out. Its PAW file is pslibrary's, regenerated with an added f projector that was set by agreement with VASP.", "Pr's filled 4f level can really lie above the anions' bands, and narrow the gap greatly. Pr₂O₃'s measured optical gap is 3.9 eV (quoted by Boust et al., arXiv:2110.00400), while in our test HSE06 gave 5.3 with Pr's 4f shell frozen."], "values": {"band_gap_eV": 4.48, "gap_type": "indirect", "valence_top_at": "zone-boundary point k = (0, 0.5, 0)", "conduction_bottom_at": "zone-boundary point k = (0.5, 0, −0.5)", "least_direct_gap_eV": 4.59, "least_direct_gap_at": "zone-boundary point k = (0.5, 0.5, −0.5)"}, "structure": {"cell": {"a": 8.209, "b": 8.991, "c": 9.444, "alpha": 97.12, "beta": 115.68, "gamma": 94.09}, "sites": [["N", "2i", 0.2253, 0.0802, 0.4716], ["H", "2i", 0.0837, 0.7336, 0.0548], ["H", "2i", 0.0962, 0.3181, 0.9404], ["H", "2i", 0.1132, 0.5078, 0.6779], ["H", "2i", 0.2278, 0.5988, 0.8515], ["H", "2i", 0.3223, 0.7612, 0.7183], ["H", "2i", 0.3187, 0.0693, 0.0739], ["H", "2i", 0.3939, 0.7149, 0.0998], ["H", "2i", 0.4012, 0.4763, 0.1504], ["H", "2i", 0.4846, 0.4979, 0.331], ["H", "2i", 0.4573, 0.3441, 0.9421], ["Pr", "2i", 0.1714, 0.3028, 0.3052], ["C", "2i", 0.1705, 0.2518, 0.6577], ["C", "2i", 0.2157, 0.0996, 0.6094], ["C", "2i", 0.2241, 0.9931, 0.8512], ["C", "2i", 0.2508, 0.9861, 0.7035], ["C", "2i", 0.2724, 0.9529, 0.4208], ["C", "2i", 0.2878, 0.9488, 0.2679], ["C", "2i", 0.2972, 0.8523, 0.6499], ["C", "2i", 0.3097, 0.8338, 0.5066], ["C", "2i", 0.3532, 0.6836, 0.4515], ["O", "2i", 0.0422, 0.312, 0.0138], ["O", "2i", 0.0921, 0.9144, 0.8463], ["O", "2i", 0.1218, 0.6, 0.7498], ["O", "2i", 0.1739, 0.2784, 0.7915], ["O", "2i", 0.1385, 0.3426, 0.5593], ["O", "2i", 0.2226, 0.5791, 0.3929], ["O", "2i", 0.2847, 0.0739, 0.2176], ["O", "2i", 0.3052, 0.8261, 0.2027], ["O", "2i", 0.3498, 0.0758, 0.9797], ["O", "2i", 0.4193, 0.6279, 0.043], ["O", "2i", 0.4201, 0.4187, 0.2365], ["O", "2i", 0.4854, 0.33, 0.5247]], "relaxed_in": "r²SCAN+rVV10", "starting_structure": "a measured one from the Crystallography Open Database"}, "ground_state": {"method": "r²SCAN+rVV10", "program": "our DFT code", "energy_above_hull_meV_per_atom": 105, "band_gap_eV": 3.36, "magnetic_order_without_4f_moments": "none"}, "run_times": {"this_property": ["Our DFT code, HSE06 single point with band energies (66 atoms, 12 k-points, bands at 6 k-points): 5.3 min on 32 vCPUs (AMD EPYC)."]}}